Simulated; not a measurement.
{"formula": "Rb3NaMn2Br8", "space_group": "P-3m1", "property": "altermagnetism and spin splitting", "method": {"name": "r²SCAN+U+rVV10 (U = 1.7 eV on Mn)", "program": "dft", "known_error": "Its classing of a given order agreed with a second analysis for all 137 antiferromagnets in our tests, so it is as sure as the calculated order and structure."}, "notes": ["The remaining notes are on the crystal's structure and ground state.", "In our tests on five chlorides and bromides, the gap in r²SCAN with a U was up to 1.5 eV too narrow.", "r²SCAN+U+rVV10 can choose the wrong magnetic order, or give one to a crystal that really has none."], "values": {"is_altermagnet": false, "largest_spin_moment_within_a_sphere_μB": 4.37}, "structure": {"cell": {"a": 7.639, "c": 9.653}, "sites": [["Rb", "1a", 0, 0, 0], ["Rb", "2d", "1/3", "2/3", 0.3953], ["Na", "1b", 0, 0, 0.5], ["Mn", "2d", "1/3", "2/3", 0.8063], ["Br", "2d", "1/3", "2/3", 0.0587], ["Br", "6i", 0.1639, 0.8361, 0.6896]], "relaxed_in": "r²SCAN+U+rVV10 (U = 1.7 eV on Mn)", "starting_structure": "a calculated one from the Alexandria database"}, "ground_state": {"method": "r²SCAN+U+rVV10", "program": "dft", "energy_above_hull_meV_per_atom": 60, "magnetic_order": "antiferromagnetic"}, "notes_on_the_results": {"notes": ["In the calculated order, spins are opposed in 2/3 of the Mn–Mn pairs at 5.78 Å and in 2/3 at 7.38 Å. The real crystal's pattern can be another.", "It isn't an altermagnet, since a translation takes one spin's atoms to the other's, which makes the two spins' bands the same at every k-point. None of the orders that were searched is one."]}}